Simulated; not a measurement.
{"series": "MoCpN* → Mo(Cp)* + N* (Cp is cyclopentadienyl, C5H5), on the clean faces of conductors", "what_changes": "the face", "about": "These values are gathered from the members' own records, and the series may have further members that aren't given here. A pair of members is compared in the methods that have both. The methods disagree on it if two put it in opposite orders, each by more than any stated margin, and it's otherwise too close to tell if one is within that margin. Signs are counted likewise. A percentage is null where the mean size is within the margin. Agreement between methods doesn't show that they're right.", "quantities": [{"quantity": "the reaction's energy, in eV", "methods_and_checks": ["Plane-wave PAW DFT. rev-vdW-DF2 made the structures and vibrations, from starts that learned potentials proposed, and r²SCAN+rVV10, optB88-vdW and RPBE are single points on those structures. optB88-vdW is close kin to rev-vdW-DF2, so their agreement shows little, and RPBE has no dispersion, so it binds large fragments too weakly. A star marks what is adsorbed. Each fragment is alone in its cell on a clean face, where a film that grows is crowded and rough. Energies are electronic, with no zero-point energy unless they say so. Against 9 binding energies of H, O and small molecules on Ru, Rh and Ir, derived from measurements, the mean absolute error was 0.33 eV (29% of the mean size) in rev-vdW-DF2, 0.49 (43%) in r²SCAN+rVV10, 0.33 (29%) in optB88-vdW and 0.29 (25%) in RPBE. In rev-vdW-DF2, all of them were too strong. RPBE's error is mostly that of NH₃ and two alkanes, which it binds too weakly or not at all. In rev-vdW-DF2, 7 differences between them of over 0.2 eV (0.61 on average) were 25% off, and 100% had the right sign. So rev-vdW-DF2 missed our pass mark (0.2 eV and 25%, with differences under 50% off and 85% right in sign). Trends between faces are barely tested. No measured case had a halogen, a precursor or a large ligand, or was on Mo or a compound. In all 26 whole reactions that were checked against tabulated enthalpies (of metal halides, carbonyls and RuO₄), all four methods put the way from the gaseous precursor to the film too far uphill, by a mean 1.6 to 1.9 eV a molecule (47% to 57% of the mean size). Their spread doesn't show this error, and how it's shared among the steps is unknown."], "members": [{"member": "Mo(110)", "note": "Mo(Cp)* has a ring that lies on the slab, and holds its Mo by only one carbon, so it's well on the way to splitting.", "rev-vdW-DF2": 0.36, "r²SCAN+rVV10": 0.37, "optB88-vdW": 0.39, "RPBE": 0.41}, {"member": "Mo(111)", "rev-vdW-DF2": -0.39, "r²SCAN+rVV10": -0.4, "optB88-vdW": -0.36, "RPBE": -0.4}, {"member": "β-Mo₂N(001)", "rev-vdW-DF2": 0.1, "r²SCAN+rVV10": 0.11, "optB88-vdW": 0.04, "RPBE": -0.05}], "agreement": {"margin": 0.05, "all methods but RPBE": {"on_each_member's_sign": {"agree": 2, "disagree": 0, "too_close_to_tell": 1}, "on_each_pair's_order": {"agree": 3, "disagree": 0}}, "all methods": {"on_each_member's_sign": {"agree": 2, "disagree": 0, "too_close_to_tell": 1}, "on_each_pair's_order": {"agree": 3, "disagree": 0}}, "r²SCAN+rVV10 against rev-vdW-DF2": {"on_each_member's_sign": {"agree": 3, "disagree": 0}, "on_each_pair's_order": {"agree": 3, "disagree": 0}, "mean_difference": 0.00333, "mean_absolute_difference_as_percent_of_the_mean_size": 3.5, "mean_absolute_difference_in_changes_between_members_as_percent_of_their_mean_size": 2.7}, "optB88-vdW against rev-vdW-DF2": {"on_each_member's_sign": {"agree": 2, "disagree": 0, "too_close_to_tell": 1}, "on_each_pair's_order": {"agree": 3, "disagree": 0}, "mean_difference": 0.0, "mean_absolute_difference_as_percent_of_the_mean_size": 14.1, "mean_absolute_difference_in_changes_between_members_as_percent_of_their_mean_size": 12.0}, "RPBE against rev-vdW-DF2": {"on_each_member's_sign": {"agree": 2, "disagree": 0, "too_close_to_tell": 1}, "on_each_pair's_order": {"agree": 3, "disagree": 0}, "mean_difference": -0.0367, "mean_absolute_difference_as_percent_of_the_mean_size": 24.7, "mean_absolute_difference_in_changes_between_members_as_percent_of_their_mean_size": 26.7}}}, {"quantity": "the barrier, as the rise from the reactants to the highest of them, the top and the products, in eV", "methods_and_checks": ["Plane-wave PAW DFT. rev-vdW-DF2 made the structures and vibrations, from starts that learned potentials proposed, and r²SCAN+rVV10, optB88-vdW and RPBE are single points on those structures. optB88-vdW is close kin to rev-vdW-DF2, so their agreement shows little, and RPBE has no dispersion, so it binds large fragments too weakly. A star marks what is adsorbed. Each fragment is alone in its cell on a clean face, where a film that grows is crowded and rough. Energies are electronic, with no zero-point energy unless they say so. Against 15 barriers of small molecules on Ru, Rh, Ir and NiAl, derived from measurements (three are those of functionals that match molecular beams, one of them RPBE), the mean absolute error was 0.41 eV (46% of the mean size) in rev-vdW-DF2, 0.50 (55%) in r²SCAN+rVV10, 0.35 (39%) in optB88-vdW and 0.16 (18%) in RPBE. On average rev-vdW-DF2 put the 7 from the gas 0.56 eV (77%) too low, the 5 splittings on the surface 0.29 eV (31%) too low and the 3 recombinations 0.28 eV (22%) too high. In rev-vdW-DF2, 29 differences between them of over 0.2 eV (0.87 on average) were 58% off, and 86% had the right sign. So rev-vdW-DF2 missed our pass mark (0.2 eV and 25%, with differences under 50% off and 85% right in sign). RPBE met it. Trends between faces are barely tested. No measured case had a halogen, a precursor or a large ligand, or was on Mo or a silicide. In all 26 whole reactions that were checked against tabulated enthalpies (of metal halides, carbonyls and RuO₄), all four methods put the way from the gaseous precursor to the film too far uphill, by a mean 1.6 to 1.9 eV a molecule (47% to 57% of the mean size). Their spread doesn't show this error, and how it's shared among the steps is unknown."], "members": [{"member": "Mo(110)", "note": "Mo(Cp)* has a ring that lies on the slab, and holds its Mo by only one carbon, so it's well on the way to splitting.", "rev-vdW-DF2": 0.99, "r²SCAN+rVV10": 1.02, "optB88-vdW": 0.96, "RPBE": 0.93}, {"member": "Mo(111)", "rev-vdW-DF2": 0.84, "r²SCAN+rVV10": 0.87, "optB88-vdW": 0.81, "RPBE": 0.76}, {"member": "β-Mo₂N(001)", "rev-vdW-DF2": 0.58, "r²SCAN+rVV10": 0.56, "optB88-vdW": 0.53, "RPBE": 0.48}], "agreement": {"margin": 0.05, "all methods but RPBE": {"on_each_member's_sign": {"agree": 3, "disagree": 0}, "on_each_pair's_order": {"agree": 3, "disagree": 0}}, "all methods": {"on_each_member's_sign": {"agree": 3, "disagree": 0}, "on_each_pair's_order": {"agree": 3, "disagree": 0}}, "r²SCAN+rVV10 against rev-vdW-DF2": {"on_each_member's_sign": {"agree": 3, "disagree": 0}, "on_each_pair's_order": {"agree": 3, "disagree": 0}, "mean_difference": 0.0133, "mean_absolute_difference_as_percent_of_the_mean_size": 3.3, "mean_absolute_difference_in_changes_between_members_as_percent_of_their_mean_size": 12.2}, "optB88-vdW against rev-vdW-DF2": {"on_each_member's_sign": {"agree": 3, "disagree": 0}, "on_each_pair's_order": {"agree": 3, "disagree": 0}, "mean_difference": -0.0367, "mean_absolute_difference_as_percent_of_the_mean_size": 4.6, "mean_absolute_difference_in_changes_between_members_as_percent_of_their_mean_size": 4.9}, "RPBE against rev-vdW-DF2": {"on_each_member's_sign": {"agree": 3, "disagree": 0}, "on_each_pair's_order": {"agree": 3, "disagree": 0}, "mean_difference": -0.08, "mean_absolute_difference_as_percent_of_the_mean_size": 10.0, "mean_absolute_difference_in_changes_between_members_as_percent_of_their_mean_size": 9.8}}}]}